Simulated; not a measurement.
{"defect": "a vacancy of O", "passivant": "NH", "place": "0.7 Å into the orthorhombic HfO₂ from interface 1, orthorhombic HfO₂(100) under amorphous SiO₂", "stack": "orthorhombic HfO₂(100) on amorphous SiO₂", "series": ["the passivants of one O vacancy (at O137, a vacancy of O) in a stack of orthorhombic HfO₂(100) on amorphous SiO₂, by the passivant"], "model": "The clean cell has 261 atoms and is 11.3 × 11.3 Å in the plane. It repeats 13 Å of orthorhombic HfO₂ and 13 Å of amorphous SiO₂, with no vacuum. The periodic stack has 13 Å of orthorhombic HfO₂(100), at its own lattice, and 13 Å of amorphous SiO₂, with two abrupt interfaces and no hydrogen. The crystal's longest axis is normal to the interfaces, so it is polarised along them, and not across them. The glass was melted and quenched between the crystal's faces, with springs to keep the crystal whole, on the learned potential NEP89, and then annealed on the learned potential PET-MAD, while a restraint kept the layers from polarising along the normal. This one was chosen from 8 that r²SCAN relaxed, by their energies, gaps, built-in fields and odd coordinations. r²SCAN aged it by keeping whichever of 210 local disturbances lowered it, and relaxed its atoms and its period. It is one model of many possible local structures.", "method": "Plane-wave PAW DFT in our DFT code, with waves that fade out about a cutoff of 510 eV and end at 561, the one k-point (¼, ¼, ¼) and 0.01 eV of Gaussian smearing. The meta-GGA r²SCAN and the screened hybrid HSE06 each relaxed all the atoms, at a fixed lattice. The learned potential PET-MAD, which knows no charge, relaxed 34 starts of the bare defect and 86 with the passivant, and proposed their forms. Rough neutral single points, and then the relaxed states' orbitals, suggested which charges could be stable with the Fermi level between about -0.6 and 6.9 eV on HSE06's scale below. No charge past ±4 was tried, nor past ±2 in a cell that differs from the clean one only by an O atom or an added H. This case is an exception, as its search went on to +6. r²SCAN relaxed the likeliest forms, and any that were built by rule, with the charge +2, +1 or 0 when bare and +6, +5, +4, +3, +2, +1 or 0 with the passivant. In each charge that the bare defect or the passivated one held, it also relaxed any new form among the lowest two that another learned potential found from those forms and 32 or more distortions. For the bare and the passivated defect that search had two rounds, whose starts and forms are counted together, repeats included. The second had more and other distortions, and handed up to twice as many forms to r²SCAN. In the end, in the model of the images, one Gaussian and its dipole were replaced, unless that gave a lower energy, by three Gaussian charges of either sign, at the defect's centre and 4 Å above and below it, which add up to its own and are fitted to the far atoms' potential. The forms were then ranked again. HSE06 relaxed the lowest of them, and further starts. Each charge's lowest state was then solved again with a free spin and a search for lower electronic states. A charge counts only if it stays at the defect, and its periodic images are removed by this study's own solution of Komsa and Pasquarello's model for layered dielectrics. The single points are only of the charges that HSE06 holds. So small a cell can't show a shallow level. A layer's band edges are calculated apart, in the same functional on a k-mesh, and lined up by the potential at its inner atoms. They are the bulk material's, and lack a thin layer's confinement, though a monolayer's are those of the lone sheet. A crystal's have r²SCAN's shift from spin–orbit coupling, which nothing else has, and a glass's lie in the tails of its bands. No energy has vibrations or temperature.", "known_errors": "Against 10 measured activation energies of H₂'s reaction with dangling bonds and of the H's loss, with zero-point terms, HSE06 was 0.35 eV off on average (16% of their size). That missed our marks, but beat predicting no change between like cases. The others' mean misses were: HISS 0.36 eV (17%), r²SCAN 0.39 eV (18%). At the Si and Ge of a channel, its barriers counted from H₂ in the gas were on average 0.33 eV too low (21%), and its energies to free an H atom 0.48 eV too high (18%). Some of the measured barriers count from H₂ dissolved in the oxide, which could move that first error by 0.1 eV (6%) either way. Those are all in Si, SiGe, SiC or SiO₂, and no other material's, passivant's or step's energy was checked. r²SCAN's anharmonic X–H stretches were on average 2.6% from 12 measured ones, some of them on free surfaces. That failed our check, as it did no better between like cases than predicting no change. Against 10 measured levels of dangling bonds at Si and SiC under SiO₂, HSE06 was 0.58 eV off on average (28% of the gap). That failed our check, as it did no better between like cases than predicting no change. On Si its +1/0 levels were on average 0.31 eV too low (28%), and its 0/−1 levels 0.13 eV too high (12%). On SiC those of a C adatom over a second-layer C, which may not be the measured centre, were 2.01 eV too high (62%). Against 46 measured levels of main-group defects in bulk crystals, placed in the middle of such stacks' channels, HSE06 gave a value for 43, and was 0.13 eV off on average (7% of the gap). That missed our marks, but beat predicting no change between like cases. Against 24 measured levels of transition metals placed likewise, HSE06 was 0.18 eV off on average (13% of the gap). That passed our check. Against 9 measured levels in insulators, which are less surely assigned, HSE06 gave a value for 7, and was 0.54 eV off on average (8% of the insulator's calculated gap), mostly too low. That missed our marks, but beat predicting no change between like cases. Against 36 measured valence offsets at insulators, HSE06 was 0.73 eV off on average (36% of their size), mostly too low. That missed our marks, but beat predicting no change between like cases. HSE06's isotropic hyperfine couplings were a median of 22% from 9 measured ones. That missed our marks, but beat predicting no change between like cases. This stack's HSE06 barrier for holes from orthorhombic HfO₂ into amorphous SiO₂, as a mean over its interfaces, is 0.52 eV (52%) under the median of 2 laboratories' measurements. A 4×4 k-mesh moved r²SCAN's formation energies of seven defects by up to 0.03 eV (about 1%) in a stack on Si that is 12 Å wide, and a Si vacancy's by 0.18 eV (about 5%) in one of 11 Å. The search for forms had one round unless the method says two, and it can miss a lower one, above all in a glass. After one round, a harder search put some charge over 0.1 eV lower in r²SCAN in 18 of 70 random defects, by 0.55 eV on average (19% of those formation energies) and up to 1.3. After two, a third round did so in 8 of 50 others, by 0.47 eV on average (23% of those formation energies) and up to 1.0. A state with fewer than two unpaired electrons had our DFT code's light search for lower electronic states, and its standard one lowered none of 180 such states. In 139 defects, VASP's r²SCAN levels on the same structures differed by 0.02 eV on average (0.8% of the first layer's HSE06 gap). In 73 cases drawn at random, a wider search from another seed found a passivated form over 0.1 eV lower in r²SCAN for 21, by up to 3.44 eV (74% of its binding energy). In 69 cases, VASP's r²SCAN binding energy on the same structures differed by 0.03 eV on average (0.5%).", "notes": ["In HSE06's charge +6 the group has come apart, as H263 has left it.", "In HSE06's charge +6 the passivant has left the vacancy's neighbours, and bonds only to O135. That charge's energies and levels are those of the open vacancy with the passivant beside it.", "In HSE06's charge +5 the group has come apart, as H263 has left it.", "In HSE06's charge +5 the passivant has left the vacancy's neighbours, and bonds only to O135. That charge's energies and levels are those of the open vacancy with the passivant beside it.", "In HSE06's charge +3 the group has come apart, as H263 has left it.", "In HSE06's charge +2 the group has come apart, as H263 has left it.", "With the passivant: In HSE06 these atoms have left their sites in the clean stack, by up to 4.1 Å: in charge +6 and +5, O135; in charge +4, N262. The energies and levels of such a charge include that rearrangement.", "With the passivant: In charge +6 and +1 the atoms ended in different forms in HSE06 and r²SCAN, so part of their difference is one of structure.", "With the passivant: In charge +6 it lies 2.4 Å into the amorphous SiO₂ from interface 1, orthorhombic HfO₂(100) under amorphous SiO₂.", "With the passivant: In charge +5 it lies 0.8 Å into the amorphous SiO₂ from interface 1, orthorhombic HfO₂(100) under amorphous SiO₂.", "With the passivant: In charge +4 it lies 0.8 Å into the amorphous SiO₂ from interface 1, orthorhombic HfO₂(100) under amorphous SiO₂.", "With the passivant: In charge +3 it lies 0.6 Å into the amorphous SiO₂ from interface 1, orthorhombic HfO₂(100) under amorphous SiO₂.", "With the passivant: In charge +2 it lies 0.6 Å into the amorphous SiO₂ from interface 1, orthorhombic HfO₂(100) under amorphous SiO₂."], "conventions": "Edges, levels and orbitals count from each functional's own valence edge of orthorhombic HfO₂, where that layer comes nearest to the bare defect. A built-in field makes that edge vary with depth, which moves any energy that changes the charge. A binding energy is what it takes to remove the passivant, and a reaction energy is negative where passivation gives energy off. An energy at an edge or at mid-gap has the Fermi level there in orthorhombic HfO₂, and each defect in its lowest held charge. Atoms keep their numbers in the clean stack, added ones follow those, and z runs across the layers. Each near atom is at its periodic image nearest the defect, so a bond may cross the cell's edge. An IAO charge is an atom's charge in our DFT code's intrinsic atomic orbitals.", "band_edges_eV": {"HSE06": {"orthorhombic HfO₂": {"valence": 0.0, "conduction": 6.03}, "amorphous SiO₂": {"valence": -0.56, "conduction": 6.91}}, "HISS": {"orthorhombic HfO₂": {"valence": 0.0, "conduction": 6.91}, "amorphous SiO₂": {"valence": -0.61, "conduction": 7.94}}, "TASK": {"orthorhombic HfO₂": {"valence": 0.0, "conduction": 5.81}, "amorphous SiO₂": {"valence": -0.56, "conduction": 7.94}}, "r²SCAN": {"orthorhombic HfO₂": {"valence": 0.0, "conduction": 4.89}, "amorphous SiO₂": {"valence": -0.49, "conduction": 5.87}}, "G₀W₀ from HSE06, in the bulk crystal, on HSE06's scale, with no like correction to the defect's levels": {"known_error": "G₀W₀'s edges aren't shown to be better than the hybrids'. It has no vertex terms or vibrations, its gap of Si is 1.41 eV, or 26% over the 1.12 measured at room temperature, and a start from r²SCAN made seven crystals' gaps 6 to 15% narrower.", "orthorhombic HfO₂": {"valence": -0.82, "conduction": 6.08}}}, "binding_energy_eV": {"against a free NH radical": {"with both in charge +2": {"HSE06": 2.06, "HISS": 2.01, "r²SCAN": 2.15}, "with both in charge +1": {"HSE06": 3.69, "HISS": 3.74, "r²SCAN": 3.98}, "with both in charge 0": {"HSE06": 6.59, "r²SCAN": 6.81}, "at the valence edge": {"HSE06": 8.63, "HISS": 10.81}, "at mid-gap": {"HSE06": 3.29, "HISS": 2.93, "r²SCAN": 3.97}, "at the conduction edge": {"HSE06": 6.59, "r²SCAN": 6.81}}}, "reaction_energy_at_mid-gap_eV": {"exchanging atoms with N₂ molecules and H₂ molecules": {"HSE06": 0.18, "HISS": 0.37, "r²SCAN": -0.51}, "from NH₃, giving off H₂": {"HSE06": 1.29, "HISS": 1.6, "r²SCAN": 0.48}}, "effect on the gap of orthorhombic HfO₂": {"bare, it has a deep level in the gap; with the passivant, it has a deep level in the gap, but in charge +6 and +5 the passivant has left the vacancy, though the search didn't reach charge +8, which may be lower": ["HSE06", "HISS", "TASK"], "bare, it has a deep level in the gap; with the passivant, it has a deep level in the gap, but in charge +5 the passivant has left the vacancy, though the search didn't reach charge +8, which may be lower": ["r²SCAN"]}, "lowest_held_charges_as_the_Fermi_level_rises_through_that_gap": {"passivated": {"HSE06": ["+6", "+5", "+4", "+2", "0"], "HISS": ["+6", "+5", "+4", "+2", "0"], "TASK": ["+6", "+5", "+4", "0"]}}, "charge_transition_levels_eV": {"bare": {"+2/+1": {"HSE06": 4.44, "HISS": 5.06, "TASK": 3.93, "r²SCAN": 3.59}, "+1/0": {"HSE06": 4.89, "HISS": 5.6, "TASK": 4.51, "r²SCAN": 4.13}}, "passivated": {"+6/+5": {"HSE06": 0.85, "HISS": 1.53, "TASK": 0.07}, "+5/+4": {"HSE06": 1.52, "HISS": 2.05, "r²SCAN": 0.74}, "+4/+3, which are never the lowest together in HSE06": {"HSE06": 2.24, "HISS": 2.64, "TASK": 1.95, "r²SCAN": 1.45}, "+4/+2": {"HSE06": 2.09, "HISS": 2.61, "TASK": 1.77, "r²SCAN": 1.29}, "+3/+2, which are never the lowest together in HSE06": {"HSE06": 1.94, "HISS": 2.57, "TASK": 1.58, "r²SCAN": 1.14}, "+2/+1, which are never the lowest together in HSE06": {"HSE06": 2.81, "HISS": 3.33, "TASK": 1.74, "r²SCAN": 1.76}, "+2/0": {"HSE06": 2.4, "HISS": 2.99, "TASK": 1.47, "r²SCAN": 1.53}, "+1/0, which are never the lowest together in HSE06": {"HSE06": 2.0, "HISS": 2.66, "TASK": 1.2, "r²SCAN": 1.31}}}, "agreement_of_the_functionals": {"spread_of_the_binding_energy_at_mid-gap": "1.04 eV, or 32% of HSE06's binding energy", "all_give_the_reaction_with_the_elements_one_sign": false}, "bare_at_mid-gap_in_HSE06": [{"charge": "+2", "net_spin_moment_mu_B": 0, "atoms": [{"atom": "Hf45", "bonds_angstrom": {"O100": 2.029, "O117": 2.047, "O101": 2.052, "O127": 2.081, "O134": 2.117, "O225": 2.155}, "iao_charge": 1.57, "iao_charge_in_the_clean_stack": 1.51}, {"atom": "Hf49", "bonds_angstrom": {"O229": 1.969, "O132": 2.06, "O126": 2.065, "O115": 2.111, "O106": 2.311, "O250": 2.401, "O205": 2.557}, "iao_charge": 1.62, "iao_charge_in_the_clean_stack": 1.63}], "distances_across_the_defect_angstrom": {"Hf45–Hf49": 3.92}, "new_bonds_angstrom": {"Hf49–O106": 2.31, "Hf49–O250": 2.4}, "largest_move_of_a_host_atom_angstrom": {"within 5 Å": 0.89, "beyond": 0.26}, "localised_orbitals": [{"eV": 5.54, "spin": "both", "filling": 0.0, "share_on_the_near_atoms": 0.71, "largest_shares": {"O229": 0.08, "O127": 0.07}}], "included_correction_for_periodic_images_eV": 0.16}], "passivated_in_HSE06": [{"charge": "+6", "net_spin_moment_mu_B": 0, "atoms": [{"atom": "N262", "bonds_angstrom": {"O135": 1.063}, "iao_charge": 0.54}, {"atom": "H263", "bonds_angstrom": {"O190": 0.968}, "iao_charge": 0.43}, {"atom": "Hf49", "bonds_angstrom": {"O126": 1.991, "O229": 2.001, "O115": 2.026, "O132": 2.071, "O106": 2.209, "O250": 2.375}, "iao_charge": 1.61, "iao_charge_in_the_clean_stack": 1.63}, {"atom": "O205", "bonds_angstrom": {"Si187": 1.627, "Si159": 1.634, "Hf43": 2.478}, "bond_angles_degrees": [91.9, 97.9, 147.3], "iao_charge": -0.88, "iao_charge_in_the_clean_stack": -0.86}, {"atom": "Hf50", "bonds_angstrom": {"O127": 1.937, "O119": 1.994, "O196": 2.048, "O105": 2.137, "O214": 2.15, "O242": 2.578, "O92": 2.616}, "iao_charge": 1.6, "iao_charge_in_the_clean_stack": 1.58}, {"atom": "O135", "bonds_angstrom": {"N262": 1.063}, "iao_charge": 0.27, "iao_charge_in_the_clean_stack": -0.88}, {"atom": "Si159", "bonds_angstrom": {"O138": 1.582, "O237": 1.589, "O196": 1.629, "O205": 1.634}, "bond_angles_degrees": [97.2, 106.2, 108.1, 109.1, 117.0, 119.7], "iao_charge": 1.81, "iao_charge_in_the_clean_stack": 1.78}], "new_bonds_angstrom": {"Hf49–O106": 2.21, "Hf49–O250": 2.38, "Hf50–O92": 2.62, "Si159–O205": 1.63, "O190–H263": 0.97}, "broken_bonds_angstrom": {"Hf49–O205": 3.64, "Hf50–O135": 6.44, "O135–Si159": 3.94}, "largest_move_of_a_host_atom_angstrom": {"within 5 Å": 4.13, "beyond": 0.64}, "localised_orbitals": [{"eV": 1.3, "spin": "both", "filling": 0.0, "share_on_the_near_atoms": 0.98, "largest_shares": {"N262": 0.57, "O135": 0.37}}, {"eV": 1.65, "spin": "both", "filling": 0.0, "share_on_the_near_atoms": 0.97, "largest_shares": {"N262": 0.56, "O135": 0.33}}], "included_correction_for_periodic_images_eV": 3.02}, {"charge": "+5", "net_spin_moment_mu_B": 1, "atoms": [{"atom": "N262", "bonds_angstrom": {"O135": 1.128, "Hf50": 2.646}, "bond_angles_degrees": [126.6], "iao_charge": 0.09}, {"atom": "H263", "bonds_angstrom": {"O190": 0.975}, "iao_charge": 0.4}, {"atom": "O135", "bonds_angstrom": {"N262": 1.128}, "iao_charge": 0.06, "iao_charge_in_the_clean_stack": -0.88}, {"atom": "Hf34", "bonds_angstrom": {"O55": 2.028, "O100": 2.043, "O73": 2.048, "O84": 2.056, "O105": 2.175, "O70": 2.191}, "iao_charge": 1.55, "iao_charge_in_the_clean_stack": 1.55}, {"atom": "O115", "bonds_angstrom": {"Hf49": 2.028, "Hf43": 2.037, "Hf38": 2.383}, "bond_angles_degrees": [99.3, 108.0, 137.6], "iao_charge": -0.79, "iao_charge_in_the_clean_stack": -0.8}, {"atom": "Hf43", "bonds_angstrom": {"O94": 2.006, "O147": 2.029, "O115": 2.037, "O128": 2.043, "O105": 2.123, "O196": 2.213}, "iao_charge": 1.53, "iao_charge_in_the_clean_stack": 1.52}, {"atom": "O205", "bonds_angstrom": {"Si187": 1.592, "Si159": 1.609}, "bond_angles_degrees": [137.4], "iao_charge": -0.9, "iao_charge_in_the_clean_stack": -0.86}, {"atom": "Hf49", "bonds_angstrom": {"O229": 1.985, "O126": 2.004, "O115": 2.028, "O132": 2.066, "O106": 2.254, "O250": 2.355}, "iao_charge": 1.6, "iao_charge_in_the_clean_stack": 1.63}], "new_bonds_angstrom": {"Hf49–O106": 2.25, "Hf49–O250": 2.35, "Hf50–N262": 2.65, "O135–N262": 1.13, "Si159–O205": 1.61, "O190–H263": 0.97}, "broken_bonds_angstrom": {"Hf34–O115": 2.85, "Hf43–O205": 3.16, "Hf49–O205": 3.76, "Hf50–O135": 3.44, "O135–Si159": 3.0}, "largest_move_of_a_host_atom_angstrom": {"within 5 Å": 1.36, "beyond": 0.62}, "hirshfeld_spins": {"N262": 0.47, "O135": 0.38}, "hyperfine_couplings_MHz": [{"atom": "O135", "isotope": "O-17", "isotropic": -30.8, "principal_values": [-185.4, 45.9, 47.0]}, {"atom": "N262", "isotope": "N-14", "isotropic": 10.4, "principal_values": [-20.6, -20.1, 72.0]}, {"atom": "Hf50", "isotope": "Hf-177", "isotropic": 20.3, "principal_values": [16.6, 17.3, 27.1]}, {"atom": "H263", "isotope": "H-1", "isotropic": -3.9, "principal_values": [-16.6, -15.0, 20.0]}], "localised_orbitals": [{"eV": -0.34, "spin": "up", "filling": 1.0, "share_on_the_near_atoms": 0.91, "largest_shares": {"N262": 0.45}}, {"eV": 2.89, "spin": "up", "filling": 0.0, "share_on_the_near_atoms": 0.98, "largest_shares": {"N262": 0.53}}, {"eV": 3.24, "spin": "down", "filling": 0.0, "share_on_the_near_atoms": 0.96, "largest_shares": {"N262": 0.48, "O135": 0.32}}, {"eV": 3.33, "spin": "down", "filling": 0.0, "share_on_the_near_atoms": 0.95, "largest_shares": {"N262": 0.43, "O135": 0.33}}], "included_correction_for_periodic_images_eV": 1.22}, {"charge": "+4", "net_spin_moment_mu_B": 0, "atoms": [{"atom": "N262", "bonds_angstrom": {"H263": 1.042, "O135": 1.182, "Hf50": 2.392}, "bond_angles_degrees": [113.1, 118.1, 126.9], "iao_charge": 0.0}, {"atom": "H263", "bonds_angstrom": {"N262": 1.042}, "iao_charge": 0.3}, {"atom": "Hf43", "bonds_angstrom": {"O147": 2.0, "O94": 2.011, "O128": 2.037, "O115": 2.055, "O105": 2.119, "O196": 2.196}, "iao_charge": 1.52, "iao_charge_in_the_clean_stack": 1.52}, {"atom": "O205", "bonds_angstrom": {"Si187": 1.594, "Si159": 1.612}, "bond_angles_degrees": [135.4], "iao_charge": -0.9, "iao_charge_in_the_clean_stack": -0.86}, {"atom": "Hf49", "bonds_angstrom": {"O229": 1.986, "O126": 2.004, "O115": 2.041, "O132": 2.065, "O106": 2.251, "O250": 2.34}, "iao_charge": 1.6, "iao_charge_in_the_clean_stack": 1.63}, {"atom": "Hf50", "bonds_angstrom": {"O127": 1.955, "O119": 2.062, "O196": 2.13, "O105": 2.164, "O214": 2.226, "O242": 2.366, "N262": 2.392}, "iao_charge": 1.56, "iao_charge_in_the_clean_stack": 1.58}, {"atom": "O135", "bonds_angstrom": {"N262": 1.182}, "iao_charge": -0.12, "iao_charge_in_the_clean_stack": -0.88}, {"atom": "Si159", "bonds_angstrom": {"O138": 1.579, "O237": 1.593, "O205": 1.612, "O196": 1.682}, "bond_angles_degrees": [103.8, 104.8, 105.1, 110.0, 116.4, 117.0], "iao_charge": 1.81, "iao_charge_in_the_clean_stack": 1.78}], "new_bonds_angstrom": {"Hf49–O106": 2.25, "Hf49–O250": 2.34, "Hf50–N262": 2.39, "O135–N262": 1.18, "Si159–O205": 1.61, "N262–H263": 1.04}, "broken_bonds_angstrom": {"Hf43–O205": 3.25, "Hf49–O205": 3.81, "Hf50–O135": 3.24, "O135–Si159": 2.94}, "largest_move_of_a_host_atom_angstrom": {"within 5 Å": 1.41, "beyond": 0.59}, "localised_orbitals": [{"eV": -0.52, "spin": "both", "filling": 1.0, "share_on_the_near_atoms": 0.64, "largest_shares": {"O135": 0.33, "N262": 0.15, "H263": 0.07}}, {"eV": 3.18, "spin": "both", "filling": 0.0, "share_on_the_near_atoms": 0.97, "largest_shares": {"N262": 0.43, "O135": 0.39}}], "included_correction_for_periodic_images_eV": 0.69}, {"charge": "+3", "net_spin_moment_mu_B": 1, "atoms": [{"atom": "N262", "bonds_angstrom": {"O229": 1.359, "Hf49": 2.153, "Hf45": 2.28}, "bond_angles_degrees": [81.3, 118.1, 135.6], "iao_charge": -0.34}, {"atom": "H263", "bonds_angstrom": {"O135": 0.959}, "iao_charge": 0.41}, {"atom": "Hf43", "bonds_angstrom": {"O147": 1.985, "O94": 2.029, "O128": 2.037, "O196": 2.05, "O115": 2.084, "O105": 2.124}, "iao_charge": 1.51, "iao_charge_in_the_clean_stack": 1.52}, {"atom": "O205", "bonds_angstrom": {"Si187": 1.592, "Si159": 1.722}, "bond_angles_degrees": [141.9], "iao_charge": -0.91, "iao_charge_in_the_clean_stack": -0.86}, {"atom": "Hf49", "bonds_angstrom": {"O126": 1.977, "O132": 2.077, "O115": 2.078, "N262": 2.153, "O106": 2.157, "O250": 2.376}, "iao_charge": 1.57, "iao_charge_in_the_clean_stack": 1.63}], "new_bonds_angstrom": {"Hf45–N262": 2.28, "Hf49–O106": 2.16, "Hf49–O250": 2.38, "Hf49–N262": 2.15, "O135–H263": 0.96, "Si159–O205": 1.72, "O229–N262": 1.36}, "broken_bonds_angstrom": {"Hf43–O205": 3.16, "Hf49–O205": 3.79}, "largest_move_of_a_host_atom_angstrom": {"within 5 Å": 1.31, "beyond": 0.51}, "hirshfeld_spins": {"N262": 0.62, "O229": 0.23}, "hyperfine_couplings_MHz": [{"atom": "O229", "isotope": "O-17", "isotropic": -27.7, "principal_values": [-113.1, 13.4, 16.7]}, {"atom": "N262", "isotope": "N-14", "isotropic": 34.1, "principal_values": [-4.1, -1.1, 107.4]}, {"atom": "Hf45", "isotope": "Hf-177", "isotropic": 17.1, "principal_values": [12.8, 14.4, 24.1]}, {"atom": "Hf49", "isotope": "Hf-177", "isotropic": -15.3, "principal_values": [-16.3, -15.5, -14.2]}], "localised_orbitals": [{"eV": -0.71, "spin": "up", "filling": 1.0, "share_on_the_near_atoms": 0.68, "largest_shares": {"N262": 0.38, "O229": 0.12}}, {"eV": -0.51, "spin": "up", "filling": 1.0, "share_on_the_near_atoms": 0.66, "largest_shares": {"N262": 0.34, "O229": 0.19}}, {"eV": -0.39, "spin": "down", "filling": 1.0, "share_on_the_near_atoms": 0.81, "largest_shares": {"N262": 0.47, "O229": 0.14}}, {"eV": 3.11, "spin": "down", "filling": 0.0, "share_on_the_near_atoms": 0.95, "largest_shares": {"N262": 0.55, "O229": 0.21}}], "included_correction_for_periodic_images_eV": 0.46}, {"charge": "+2", "net_spin_moment_mu_B": 0, "atoms": [{"atom": "N262", "bonds_angstrom": {"O229": 1.528, "Hf49": 2.069, "Hf45": 2.216}, "bond_angles_degrees": [72.8, 111.8, 117.2], "iao_charge": -0.61}, {"atom": "H263", "bonds_angstrom": {"O135": 0.96}, "iao_charge": 0.41}, {"atom": "Hf49", "bonds_angstrom": {"O126": 1.989, "N262": 2.069, "O132": 2.107, "O115": 2.118, "O229": 2.179, "O106": 2.294, "O250": 2.475}, "iao_charge": 1.53, "iao_charge_in_the_clean_stack": 1.63}, {"atom": "O205", "bonds_angstrom": {"Si187": 1.622, "Si159": 1.846, "Hf43": 2.425}, "bond_angles_degrees": [90.0, 96.8, 143.6], "iao_charge": -0.88, "iao_charge_in_the_clean_stack": -0.86}], "new_bonds_angstrom": {"Hf45–N262": 2.22, "Hf49–O106": 2.29, "Hf49–O250": 2.47, "Hf49–N262": 2.07, "O135–H263": 0.96, "Si159–O205": 1.85, "O229–N262": 1.53}, "broken_bonds_angstrom": {"Hf49–O205": 3.33}, "largest_move_of_a_host_atom_angstrom": {"within 5 Å": 0.82, "beyond": 0.38}, "localised_orbitals": [{"eV": -0.05, "spin": "both", "filling": 1.0, "share_on_the_near_atoms": 0.89, "largest_shares": {"N262": 0.55, "O229": 0.09, "Hf49": 0.09}}, {"eV": 0.64, "spin": "both", "filling": 1.0, "share_on_the_near_atoms": 0.94, "largest_shares": {"N262": 0.56, "O229": 0.2}}], "included_correction_for_periodic_images_eV": 0.23}, {"charge": "+1", "net_spin_moment_mu_B": 1, "atoms": [{"atom": "N262", "bonds_angstrom": {"H263": 1.007, "Hf45": 2.121, "Hf49": 2.134}, "bond_angles_degrees": [107.1, 124.2, 128.6], "iao_charge": -0.59}, {"atom": "H263", "bonds_angstrom": {"N262": 1.007}, "iao_charge": 0.27}], "new_bonds_angstrom": {"Hf45–N262": 2.12, "Hf49–O106": 2.46, "Hf49–O250": 2.45, "Hf49–N262": 2.13, "N262–H263": 1.01}, "largest_move_of_a_host_atom_angstrom": {"beyond": 0.12}, "hirshfeld_spins": {"N262": 0.69, "O229": 0.11}, "hyperfine_couplings_MHz": [{"atom": "N262", "isotope": "N-14", "isotropic": 27.9, "principal_values": [-12.1, -10.9, 106.6]}, {"atom": "H263", "isotope": "H-1", "isotropic": -52.1, "principal_values": [-102.1, -57.3, 3.0]}, {"atom": "O229", "isotope": "O-17", "isotropic": -19.7, "principal_values": [-61.4, 0.9, 1.4]}, {"atom": "Hf45", "isotope": "Hf-177", "isotropic": -25.4, "principal_values": [-27.2, -25.3, -23.8]}], "localised_orbitals": [{"eV": -0.06, "spin": "down", "filling": 1.0, "share_on_the_near_atoms": 0.63, "largest_shares": {"N262": 0.21, "O229": 0.18, "O199": 0.09, "O244": 0.04}}, {"eV": -0.04, "spin": "up", "filling": 1.0, "share_on_the_near_atoms": 0.76, "largest_shares": {"O229": 0.3, "N262": 0.28, "O100": 0.05}}, {"eV": 3.48, "spin": "down", "filling": 0.0, "share_on_the_near_atoms": 0.95, "largest_shares": {"N262": 0.57, "O229": 0.1}}], "included_correction_for_periodic_images_eV": 0.05}, {"charge": "0", "net_spin_moment_mu_B": 0, "atoms": [{"atom": "N262", "bonds_angstrom": {"H263": 1.018, "Hf45": 2.06, "Hf49": 2.107, "Hf50": 2.711}, "bond_angles_degrees": [82.8, 93.8, 95.7, 112.8, 113.8, 145.5], "iao_charge": -0.91}, {"atom": "H263", "bonds_angstrom": {"N262": 1.018}, "iao_charge": 0.26}], "new_bonds_angstrom": {"Hf45–N262": 2.06, "Hf49–N262": 2.11, "Hf50–N262": 2.71, "N262–H263": 1.02}, "largest_move_of_a_host_atom_angstrom": {"within 5 Å": 0.17, "beyond": 0.07}, "localised_orbitals": [{"eV": 0.28, "spin": "both", "filling": 1.0, "share_on_the_near_atoms": 0.75, "largest_shares": {"N262": 0.39, "O199": 0.07, "O229": 0.06}}, {"eV": 0.85, "spin": "both", "filling": 1.0, "share_on_the_near_atoms": 0.87, "largest_shares": {"N262": 0.52, "O196": 0.08}}], "included_correction_for_periodic_images_eV": 0.0, "near_atoms_angstrom": {"H263": [-0.2, -0.09, 0.46], "N262": [0.2, 0.09, -0.46], "Hf45": [-1.55, 0.72, -1.33], "Hf49": [1.72, 1.55, -0.43], "O135": [-0.74, -2.08, 1.14], "O244": [-1.26, 0.75, 2.11], "O229": [1.09, 1.87, 1.45], "Si159": [0.75, -1.87, 1.69], "O196": [1.48, -2.22, 0.22], "Hf50": [-0.36, -2.54, -0.82], "Si176": [0.3, 0.96, 2.51], "O138": [0.97, -0.53, 2.54], "O127": [-1.73, -1.4, -1.69], "O134": [-3.0, 0.24, 0.17], "O225": [-1.9, 2.36, 0.2], "O205": [3.0, -0.19, 0.47], "Si177": [-2.54, 1.33, 1.3], "O115": [2.26, 0.29, -2.18], "O100": [-0.42, 0.83, -3.04]}}], "hydrogen's_vibrations_in_r²SCAN": {"charge": "0", "stretches_with_only_that_bond's_atoms_moving_per_cm": [{"bond": "N262–H263", "length_angstrom": 1.018, "with_H": {"harmonic": 3442, "anharmonic_fundamental": 3285}, "with_D": {"harmonic": 2515, "anharmonic_fundamental": 2431}}]}, "higher_forms_with_the_passivant": {"charge +4": {"r²SCAN": [{"eV_higher": 0.62, "net_spin_moment_mu_B": 2, "new_bonds_angstrom": {"Hf49–O106": 2.27, "Hf49–O250": 2.36, "Hf50–N262": 2.21, "O135–N262": 1.22, "Si159–O205": 1.62, "O190–H263": 1.0}, "broken_bonds_angstrom": {"Hf43–O205": 3.18, "Hf46–O98": 2.89, "Hf49–O205": 3.81, "Hf50–O135": 3.09, "O135–Si159": 3.0}}, {"eV_higher": 1.11, "net_spin_moment_mu_B": 0, "new_bonds_angstrom": {"Hf45–N262": 2.18, "Hf49–O106": 2.28, "Hf49–O250": 2.37, "Hf50–N262": 2.12, "O127–N262": 1.52, "O135–N262": 1.41, "O135–H263": 0.99, "Si159–O205": 1.62}, "broken_bonds_angstrom": {"Hf43–O205": 3.42, "Hf46–O98": 2.94, "Hf49–O205": 3.94, "O135–Si159": 3.13}}, {"eV_higher": 1.77, "net_spin_moment_mu_B": 0, "new_bonds_angstrom": {"Hf45–N262": 2.51, "Hf49–O106": 2.05, "Hf49–O250": 2.36, "Hf49–N262": 2.28, "O135–H263": 0.96, "Si159–O205": 1.71, "O229–N262": 1.25}, "broken_bonds_angstrom": {"Hf43–O205": 3.3, "Hf49–O205": 3.98}}, {"eV_higher": 2.2, "net_spin_moment_mu_B": 0, "new_bonds_angstrom": {"Hf45–N262": 2.39, "Hf49–O106": 2.08, "Hf49–O250": 2.39, "Hf49–N262": 2.22, "Hf50–O92": 2.8, "O135–H263": 0.97, "O229–N262": 1.28}, "broken_bonds_angstrom": {"Hf49–O205": 2.99}}]}, "charge +3": {"HSE06": [{"eV_higher": 0.11, "net_spin_moment_mu_B": 1, "new_bonds_angstrom": {"Hf45–N262": 2.26, "Hf49–O106": 2.15, "Hf49–O250": 2.37, "Hf49–N262": 2.15, "O135–H263": 0.96, "Si159–O205": 1.64, "O229–N262": 1.36}, "broken_bonds_angstrom": {"Hf43–O205": 3.36, "Hf49–O205": 3.98, "O135–Si159": 2.54}}], "r²SCAN": [{"eV_higher": 0.07, "net_spin_moment_mu_B": 1, "new_bonds_angstrom": {"Hf45–N262": 2.26, "Hf49–O106": 2.15, "Hf49–O250": 2.4, "Hf49–N262": 2.15, "O135–H263": 0.96, "Si159–O205": 1.63, "O229–N262": 1.38}, "broken_bonds_angstrom": {"Hf43–O205": 3.38, "Hf49–O205": 3.98, "O135–Si159": 2.6}}, {"eV_higher": 0.12, "net_spin_moment_mu_B": 1, "new_bonds_angstrom": {"Hf49–O106": 2.27, "Hf49–O250": 2.34, "Hf50–N262": 2.18, "O135–N262": 1.31, "Si159–O205": 1.62, "N262–H263": 1.02}, "broken_bonds_angstrom": {"Hf43–O205": 3.35, "Hf49–O205": 3.91, "O135–Si159": 2.65}}, {"eV_higher": 0.31, "net_spin_moment_mu_B": 1, "new_bonds_angstrom": {"Hf45–N262": 2.27, "Hf49–O106": 2.16, "Hf49–O250": 2.49, "Hf49–N262": 2.16, "O135–H263": 0.96, "O229–N262": 1.39}}, {"eV_higher": 0.71, "net_spin_moment_mu_B": 1, "new_bonds_angstrom": {"Hf45–N262": 2.08, "Hf49–O106": 2.38, "Hf49–O250": 2.38, "Hf49–N262": 2.2, "O100–N262": 1.4, "O135–H263": 0.96, "Si159–O205": 1.63}, "broken_bonds_angstrom": {"Hf34–O115": 3.13, "Hf43–O205": 3.33, "Hf49–O205": 3.97, "O135–Si159": 2.7}}]}, "charge +2": {"HSE06": [{"eV_higher": 0.09, "net_spin_moment_mu_B": 0, "new_bonds_angstrom": {"Hf45–N262": 2.25, "Hf49–O106": 2.18, "Hf49–O250": 2.43, "Hf49–N262": 2.17, "O229–N262": 1.45, "N262–H263": 1.01}}], "r²SCAN": [{"eV_higher": 0.11, "net_spin_moment_mu_B": 0, "new_bonds_angstrom": {"Hf45–N262": 2.25, "Hf49–O106": 2.18, "Hf49–O250": 2.44, "Hf49–N262": 2.17, "O229–N262": 1.48, "N262–H263": 1.02}}, {"eV_higher": 0.21, "net_spin_moment_mu_B": 0, "new_bonds_angstrom": {"Hf45–N262": 2.15, "Hf49–O106": 2.31, "Hf49–N262": 2.07, "O135–H263": 0.97, "O229–N262": 1.56}}, {"eV_higher": 0.47, "net_spin_moment_mu_B": 0, "new_bonds_angstrom": {"Hf34–N262": 2.21, "Hf45–N262": 2.15, "Hf49–O106": 2.32, "Hf49–O250": 2.51, "Hf49–N262": 2.31, "O100–N262": 1.53, "O135–H263": 0.96, "Si159–O205": 1.62}, "broken_bonds_angstrom": {"Hf23–O73": 2.85, "Hf34–O115": 3.33, "Hf43–O205": 3.28, "Hf49–O205": 4.0, "O135–Si159": 2.74}}, {"eV_higher": 1.55, "net_spin_moment_mu_B": 0, "new_bonds_angstrom": {"Hf45–N262": 2.2, "Hf49–O106": 2.56, "Hf49–O250": 2.39, "Hf49–N262": 2.14, "O115–N262": 1.56, "O134–H263": 0.99}}]}, "charge +1": {"r²SCAN": [{"eV_higher": 0.06, "net_spin_moment_mu_B": 1, "new_bonds_angstrom": {"Hf45–N262": 2.09, "Hf49–O250": 2.56, "Hf49–N262": 2.07, "O135–H263": 0.97, "Si159–O205": 1.87}, "broken_bonds_angstrom": {"Hf49–O205": 3.19}}, {"eV_higher": 0.11, "net_spin_moment_mu_B": 1, "new_bonds_angstrom": {"Hf45–N262": 2.06, "Hf49–N262": 2.07, "O135–H263": 0.97}}, {"eV_higher": 0.18, "net_spin_moment_mu_B": 1, "new_bonds_angstrom": {"Hf45–N262": 2.1, "Hf49–N262": 2.15, "Hf50–N262": 2.34, "O135–H263": 0.96, "Si159–O205": 1.62}, "broken_bonds_angstrom": {"Hf43–O205": 3.57, "Hf46–O98": 2.93, "Hf49–O205": 3.9, "O135–Si159": 2.92}}]}, "charge 0": {"r²SCAN": [{"eV_higher": 0.53, "net_spin_moment_mu_B": 0, "new_bonds_angstrom": {"Hf45–N262": 2.0, "Hf49–N262": 2.04, "Hf50–N262": 2.07, "O135–H263": 0.96, "Si159–O205": 1.62}, "broken_bonds_angstrom": {"Hf43–O205": 3.66, "Hf46–O98": 2.95, "Hf49–O205": 3.88, "Hf50–O119": 3.15, "O135–Si159": 3.0}}, {"eV_higher": 0.67, "net_spin_moment_mu_B": 0, "new_bonds_angstrom": {"Hf45–N262": 2.04, "Hf49–N262": 2.03, "O135–H263": 0.97, "Si159–N262": 1.98}}, {"eV_higher": 0.78, "net_spin_moment_mu_B": 0, "new_bonds_angstrom": {"Hf45–N262": 1.97, "Hf49–N262": 1.98, "Hf50–N262": 2.81, "O135–H263": 0.97, "Si159–O205": 1.91}, "broken_bonds_angstrom": {"Hf49–O205": 2.95}}]}}, "run_times": ["r²SCAN relaxation in our DFT code (261 atoms): 95 s on 16 vCPUs (AMD EPYC).", "search of the defect's forms with the learned potential PET-MAD, 4 runs (260 to 262 atoms): 170 to 583 s each on 16 vCPUs (AMD EPYC).", "r²SCAN single point with a search for lower states in our DFT code (261 atoms): 261 s on 16 vCPUs (AMD EPYC).", "r²SCAN rough single points on the proposed forms in our DFT code, 9 runs (260 to 262 atoms): 97 to 308 s each on 16 vCPUs (AMD EPYC, AMD EPYC 9755).", "r²SCAN relaxation in our DFT code, 79 runs (260 to 262 atoms): 11 to 54 s each on one H100.", "relaxations with a learned potential, and not DFT, 18 runs (260 to 262 atoms): 4 to 29 s each on one shared H100.", "r²SCAN single point with a search for lower states in our DFT code, 12 runs (260 to 262 atoms): 18 to 44 s each on one H100.", "HSE06 relaxation in our DFT code (261 atoms): 481 s on 32 vCPUs (AMD EPYC).", "HSE06 single point with a search for lower states in our DFT code (261 atoms): 63 s on one H200.", "HSE06 relaxation in our DFT code, 14 runs (260 to 262 atoms): 21 to 70 s each on one H100.", "HSE06 single point with a search for lower states in our DFT code, 10 runs (260 to 262 atoms): 57 to 76 s each on one H100.", "HISS single point with a search for lower states in our DFT code, 10 runs (260 to 262 atoms): 71 to 92 s each on one H100.", "HISS single point with a search for lower states in our DFT code (261 atoms): 75 s on one H200.", "TASK single point with a search for lower states in our DFT code, 10 runs (260 to 262 atoms): 18 to 32 s each on one H100.", "TASK single point with a search for lower states in our DFT code (261 atoms): 414 s on 16 vCPUs (AMD EPYC).", "r²SCAN displacements of hydrogen in our DFT code (262 atoms): 746 s on 16 vCPUs (AMD EPYC 9755)."]}